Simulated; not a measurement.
{"formula": "Ag2ZnF8", "space_group": "P2_1/c", "property": "band gap", "method": {"name": "HSE06, without phonons or spin–orbit coupling, but for the values that name the coupling", "program": "dft", "known_error": "In our one test on a compound with trivalent Cu, Ag or Au, the mixed-valent AgO, HSE06's gap was a few tenths of an eV narrower than the measured one, though it often overstates other metals' gaps between d levels."}, "notes": ["If this gap lies between the filled and the empty d levels of Ag, excitations within that shell can absorb light far below it.", "Coordinates of k are in the reciprocal axes of the conventional cell."], "structure": {"cell": {"a": 5.497, "b": 5.165, "c": 10.981, "beta": 108.86}, "sites": [["Ag", "4e", 0.359, 0.2246, 0.3254], ["Zn", "2a", 0, 0, 0], ["F", "4e", 0.0577, 0.1423, 0.1795], ["F", "4e", 0.1582, 0.1997, 0.4419], ["F", "4e", 0.3353, 0.6925, 0.5319], ["F", "4e", 0.4421, 0.7347, 0.2881]], "relaxed_in": "r²SCAN", "starting_structure": "a guess, made by putting other elements into another crystal's structure, and relaxing or resizing it with learned potentials"}, "values": {"band_gap_eV": 2.93, "gap_type": "indirect", "valence_top_at": "zone-boundary point k = (0, 0.5, 0.5)", "conduction_bottom_at": "zone-boundary point k = (0.5, 0, 0)", "least_direct_gap_eV": 2.98, "least_direct_gap_at": "zone-boundary point k = (0.5, 0.5, 0)", "band_gap_with_spin_orbit_eV": 2.92}, "ground_state": {"method": "r²SCAN", "program": "dft", "energy_above_hull_meV_per_atom": 0, "band_gap_eV": 1.35, "magnetic_order": "none"}, "notes_on_the_results": {"notes": ["The gap with spin–orbit coupling is HSE06's, less the 0.01 eV that the coupling takes from the gap in r²SCAN on this structure.", "In hindsight, the test on AgO probably shows no error of HSE06's."]}, "run_times": {"this_property": ["HSE06 single point with band energies (22 atoms, 64 k-points, bands at 1 k-point): 58 s on 16 vCPUs (AMD EPYC).", "r²SCAN+SOC single point with band energies (22 atoms, 36 k-points, with a search for the band edges over many further k-points): 20 s on 16 vCPUs (AMD EPYC).", "Together these used 21 vCPU-minutes.", "Of these, the runs added for a study of the band edges with spin–orbit coupling (methods run: r²SCAN+SOC) used 5.3 vCPU-minutes.", "A calculation may also rest on runs that weren't added for it."]}}